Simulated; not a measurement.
{"formula": "BiAlTeO6", "space_group": "P-31c", "property": "electronic permittivity and Born charges", "method": {"name": "HSE06 perturbation theory, with the ions held, on the structure from r²SCAN", "program": "dft", "known_error": "In our tests of HSE06 on 19 crystals without moments, the electronic permittivity was typically 2% from the measured one, and at worst 35% too low."}, "notes": ["The indices and the reflectance, at normal incidence, hold well below the gap and above the vibrations, and the polarisability is by Clausius and Mossotti's relation. A single permittivity is a mean over directions, and the single index and the reflectance follow from the mean electronic permittivity. The principal indices are listed lowest first, and the birefringence is their spread.", "Tensors have x along a and y in the plane of a and b, and a Born tensor is that of the atom at its site's listed position, with a row for each direction of the field.", "The structure's stability wasn't tested in HSE06.", "The values leave out spin–orbit coupling.", "The remaining notes are on the crystal's structure and ground state.", "With spin–orbit coupling a gap in r²SCAN is usually too narrow, so it needn't be nearer the real one than the gap without."], "values": {"electronic_permittivity": 4.24, "refractive_index": 2.06, "principal_refractive_indices": [2.051, 2.051, 2.078], "birefringence": 0.027, "reflectance_below_the_gap": 0.12, "electronic_polarisability_Å3_per_formula_unit": 13.9, "electronic_permittivity_tensor": [[4.21, 0, 0], [0, 4.21, 0], [0, 0, 4.32]], "born_charges_e": [{"site": "Bi", "mean": 5.08, "tensor": [[4.73, -0.39, 0], [0.39, 4.73, 0], [0, 0, 5.78]]}, {"site": "Al", "mean": 3.08, "tensor": [[3.33, 0, 0], [0, 3.33, 0], [0, 0, 2.57]]}, {"site": "Te", "mean": 5.44, "tensor": [[5.45, 0, 0], [0, 5.45, 0], [0, 0, 5.42]]}, {"site": "O", "mean": -2.27, "tensor": [[-2.35, 0.22, 0.77], [0.4, -2.15, -0.97], [0.77, -0.8, -2.3]]}]}, "structure": {"cell": {"a": 5.078, "c": 10.037}, "sites": [["Bi", "2b", 0, 0, 0], ["Al", "2c", "1/3", "2/3", 0.25], ["Te", "2d", "2/3", "1/3", 0.25], ["O", "12i", 0.0024, 0.3749, 0.1447]], "relaxed_in": "r²SCAN", "starting_structure": "a calculated one from the Alexandria database"}, "ground_state": {"method": "r²SCAN", "program": "dft", "energy_above_hull_meV_per_atom": 0, "magnetic_order": "none"}, "notes_on_the_results": {"notes": ["The remaining notes are on the crystal's structure and ground state.", "Without spin–orbit coupling, a wide gap in r²SCAN of an oxide of Bi is typically within about 10% of the measured edge of absorption."]}, "run_times": {"this_property": ["HSE06 single point (18 atoms, 12 k-points): 16 s on 16 vCPUs (Intel Xeon).", "HSE06 DFPT permittivity and Born charges with their ground state (18 atoms, 12 k-points, further k-points of its own for the field's response): 29 s on 16 vCPUs (AMD EPYC).", "Together these used 12 vCPU-minutes."]}}